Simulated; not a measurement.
{"formula": "Sr3MgCoO6", "space_group": "C2/c", "property": "phonon spectrum", "method": {"name": "harmonic phonons by finite displacements in r²SCAN+U", "program": "The DFT code for the forces and phonopy 4.13 for the interpolation, with our own scripts for the force constants and sums", "known_error": "In our tests of r²SCAN on magnetic insulators, mostly with a U, the highest optical frequency at Γ, without any longitudinal shift, was typically 1% from the measured one and at worst 35% (17 crystals), and the entropy, which lacks the spins' part, up to 22% too low (4)."}, "notes": ["The force constants are from frozen waves at 6 distinct wavevectors, on a superlattice that is at least 13 Å across.", "The LO–TO splitting is from Born charges and ε∞ found by perturbation theory with PBEsol+U, on the crystal as relaxed in PBEsol+U, with a U of 3.32 eV on Co, so the longitudinal modes and the highest frequency are less sure than the rest.", "The optical frequencies at Γ are without the shift of the longitudinal modes.", "The sums over the modes are given whether or not the crystal survives to each temperature, and leave out anharmonicity, thermal expansion and the spins' part.", "An instability between the calculated wavevectors could be missed, as could a weak one to a uniform strain.", "The Debye temperature is that of a Debye spectrum with the same mean frequency, and can lie far from the usual one, which rests on the sound waves.", "The dispersion's lines are in the reciprocal axes of the conventional cell, and run from Γ up to the wave that doubles the primitive cell. A point with * is interpolated, which is least sure for the lowest branches, and can make a real mode imaginary. At ζ = 0 the longitudinal modes have their shift for that direction.", "Wavevectors q are in the reciprocal axes of the conventional cell.", "The remaining notes are on the crystal's structure and ground state.", "The crystal's structure is within 0.1 Å of space group R-3c.", "In our tests on oxides, the gap in r²SCAN with a U missed measured ones by 0.5 eV on average, and was about as often too wide as too narrow.", "r²SCAN+U can choose the wrong magnetic order, or give one to a crystal that really has none.", "With a U, an order of the d orbitals can distort a crystal far more than it really does."], "caution": "Some of these results are doubtful; see the notes after them.", "structure": {"cell": {"a": 9.005, "b": 9.539, "c": 6.595, "beta": 94.61}, "sites": [["Sr", "4e", 0, 0.1153, 0.25], ["Sr", "8f", 0.1832, 0.4325, 0.3844], ["Mg", "4e", 0, 0.7488, 0.25], ["Co", "4c", 0.25, 0.25, 0], ["O", "8f", 0.0681, 0.3442, 0.038], ["O", "8f", 0.13, 0.0935, 0.9116], ["O", "8f", 0.223, 0.3138, 0.722]], "relaxed_in": "r²SCAN+U (U = 2.3 eV on Co)", "starting_structure": "a guess, made by putting other elements into another crystal's structure, and relaxing or resizing it with learned potentials"}, "values": {"has_imaginary_modes": false, "highest_frequency_cm-1": 622, "optical_frequencies_at_gamma_cm-1": [122, 123, 127, 127, 130, 131, 132, 147, 151, 171, 172, 172, 176, 181, 183, 187, 209, 212, 219, 220, 221, 226, 230, 234, 246, 253, 267, 276, 285, 288, 305, 312, 315, 345, 354, 364, 372, 374, 388, 401, 404, 409, 411, 430, 434, 441, 442, 446, 448, 461, 475, 483, 485, 497, 506, 507, 511, 527, 536, 538, 545, 599, 608], "highest_longitudinal_frequency_at_gamma_cm-1": 622, "frequencies_at_zone_boundary_cm-1": {"q = (1/2, 1/2, 0)": [83, 85, 97, 97, 124, 125, 130, 131, 140, 141, 146, 147, 154, 157, 164, 165, 182, 185, 204, 204, 216, 217, 219, 221, 239, 239, 240, 242, 244, 248, 283, 287, 292, 292, 297, 299, 361, 364, 375, 375, 388, 391, 411, 411, 416, 417, 426, 429, 439, 445, 451, 452, 454, 464, 466, 475, 506, 509, 516, 524, 534, 535, 594, 599, 606, 607], "q = (0, 0, 1/2)": [83, 83, 97, 97, 125, 125, 131, 131, 140, 140, 146, 146, 154, 154, 166, 166, 183, 183, 203, 203, 216, 216, 218, 218, 239, 239, 243, 243, 246, 246, 286, 286, 292, 292, 298, 298, 362, 362, 377, 377, 386, 386, 412, 412, 415, 415, 426, 426, 442, 442, 452, 452, 460, 460, 477, 477, 502, 502, 524, 524, 532, 532, 593, 593, 605, 605], "q = (1/2, 1/2, 1/2)": [88, 97, 111, 112, 115, 121, 123, 125, 133, 138, 143, 153, 156, 158, 169, 170, 177, 182, 200, 207, 215, 216, 224, 225, 225, 227, 235, 239, 244, 268, 283, 287, 296, 306, 310, 325, 342, 343, 351, 366, 375, 375, 401, 407, 413, 414, 423, 427, 434, 439, 439, 454, 467, 480, 490, 491, 497, 508, 519, 524, 532, 540, 590, 601, 610, 613], "q = (1, 0, 0)": [91, 96, 111, 112, 115, 122, 123, 126, 133, 138, 145, 154, 155, 158, 168, 170, 175, 181, 200, 210, 215, 215, 221, 223, 226, 226, 236, 242, 243, 267, 280, 286, 299, 312, 314, 321, 342, 348, 359, 361, 366, 374, 401, 409, 412, 421, 421, 430, 435, 436, 439, 446, 462, 480, 488, 490, 496, 514, 517, 528, 534, 542, 589, 602, 611, 618], "q = (1, 0, 1/2)": [115, 115, 116, 116, 117, 117, 137, 137, 144, 144, 147, 147, 149, 149, 174, 174, 184, 184, 207, 207, 214, 214, 216, 216, 217, 217, 237, 237, 242, 242, 284, 284, 292, 292, 310, 310, 355, 355, 373, 373, 382, 382, 401, 401, 410, 410, 426, 426, 431, 431, 449, 449, 450, 450, 458, 458, 501, 501, 566, 566, 567, 567, 578, 578, 607, 607]}, "dispersion_cm-1": {"(ζ, 0, 0)": {"ζ = 0": [0, 0, 0, 122, 123, 127, 127, 131, 131, 132, 147, 151, 172, 173, 176, 178, 181, 183, 187, 212, 212, 219, 220, 226, 230, 234, 236, 246, 253, 267, 276, 285, 289, 305, 312, 315, 345, 354, 366, 374, 388, 400, 403, 408, 411, 420, 430, 434, 441, 446, 448, 454, 461, 481, 483, 485, 499, 507, 511, 527, 530, 538, 545, 599, 608, 612], "ζ = 1/2*": [60, 70, 105, 114, 120, 122, 127, 131, 134, 139, 141, 148, 157, 163, 170, 180, 182, 189, 206, 207, 215, 217, 220, 222, 228, 231, 235, 239, 245, 253, 280, 286, 291, 292, 294, 307, 361, 364, 375, 376, 386, 396, 409, 412, 416, 418, 421, 424, 438, 440, 448, 453, 456, 461, 480, 493, 495, 500, 515, 524, 540, 549, 583, 603, 606, 607], "ζ = 1": [91, 96, 111, 112, 115, 122, 123, 126, 133, 138, 145, 154, 155, 158, 168, 170, 175, 181, 200, 210, 215, 215, 221, 223, 226, 226, 236, 242, 243, 267, 280, 286, 299, 312, 314, 321, 342, 348, 359, 361, 366, 374, 401, 409, 412, 421, 421, 430, 435, 436, 439, 446, 462, 480, 488, 490, 496, 514, 517, 528, 534, 542, 589, 602, 611, 618]}, "(0, ζ, 0)": {"ζ = 0": [0, 0, 0, 122, 123, 127, 127, 130, 131, 132, 147, 151, 171, 173, 173, 176, 181, 183, 187, 209, 217, 220, 221, 226, 230, 234, 246, 253, 267, 276, 280, 288, 289, 307, 312, 315, 345, 354, 364, 372, 374, 388, 401, 404, 409, 412, 430, 434, 441, 442, 448, 455, 461, 475, 485, 497, 503, 506, 507, 511, 527, 536, 538, 599, 608, 622], "ζ = 1/2*": [55, 64, 111, 113, 118, 123, 123, 126, 136, 136, 146, 149, 157, 163, 165, 173, 174, 183, 187, 207, 213, 221, 222, 225, 231, 235, 240, 247, 266, 268, 284, 285, 294, 302, 316, 317, 343, 356, 362, 367, 369, 374, 401, 408, 409, 415, 430, 431, 436, 442, 447, 456, 458, 481, 482, 483, 488, 513, 521, 524, 530, 535, 567, 600, 609, 621], "ζ = 1": [91, 96, 111, 112, 115, 122, 123, 126, 133, 138, 145, 154, 155, 158, 168, 170, 175, 181, 200, 210, 215, 215, 221, 223, 226, 226, 236, 242, 243, 267, 280, 286, 299, 312, 314, 321, 342, 348, 359, 361, 366, 374, 401, 409, 412, 421, 421, 430, 435, 436, 439, 446, 462, 480, 488, 490, 496, 514, 517, 528, 534, 542, 589, 602, 611, 618]}, "(0, 0, ζ)": {"ζ = 0": [0, 0, 0, 122, 123, 127, 127, 130, 131, 132, 147, 151, 172, 172, 176, 176, 181, 183, 187, 212, 213, 219, 220, 226, 230, 234, 246, 253, 254, 267, 276, 285, 291, 305, 312, 315, 345, 354, 366, 374, 388, 398, 403, 404, 411, 413, 430, 434, 441, 446, 448, 448, 461, 476, 483, 485, 503, 507, 511, 521, 527, 538, 545, 599, 607, 608], "ζ = 1/4*": [44, 53, 76, 115, 121, 124, 127, 131, 132, 136, 147, 148, 163, 170, 170, 177, 180, 185, 185, 212, 213, 216, 226, 228, 228, 238, 245, 248, 248, 256, 282, 285, 286, 300, 304, 309, 358, 364, 364, 373, 382, 396, 405, 411, 412, 416, 429, 434, 441, 442, 455, 457, 457, 466, 467, 489, 498, 509, 512, 527, 527, 539, 564, 601, 605, 607], "ζ = 1/2": [83, 83, 97, 97, 125, 125, 131, 131, 140, 140, 146, 146, 154, 154, 166, 166, 183, 183, 203, 203, 216, 216, 218, 218, 239, 239, 243, 243, 246, 246, 286, 286, 292, 292, 298, 298, 362, 362, 377, 377, 386, 386, 412, 412, 415, 415, 426, 426, 442, 442, 452, 452, 460, 460, 477, 477, 502, 502, 524, 524, 532, 532, 593, 593, 605, 605]}}, "density_of_states": {"bin_width_cm-1": 40, "percent_of_modes": [0, 1, 6, 13, 8, 12, 5, 9, 3, 6, 11, 8, 6, 5, 2, 4]}, "mean_frequency_cm-1": 316, "mean_frequency_by_element_cm-1": {"Sr": 154, "Mg": 309, "Co": 343, "O": 394}, "debye_temperature_of_the_mean_frequency_K": 606, "widest_gap_cm-1": 16, "branch_groups": [{"branches": 36, "range_cm-1": [0, 325], "kinetic_energy_percent": {"Sr": 49, "O": 31, "Mg": 11}}, {"branches": 30, "range_cm-1": [341, 622], "kinetic_energy_percent": {"O": 82}}], "zero_point_energy_meV_per_atom": 58.8, "vibrational_free_energy_meV_per_atom": {"50 K": 59, "100 K": 57, "200 K": 48, "298 K": 31, "600 K": -60, "1000 K": -236}, "vibrational_entropy_J_per_K_mol_atoms": {"50 K": 1.0, "100 K": 4.6, "200 K": 13.1, "298 K": 20.5, "600 K": 36.0, "1000 K": 48.3}, "isochoric_heat_capacity_J_per_K_mol_atoms": {"50 K": 2.6, "100 K": 8.4, "200 K": 16.4, "298 K": 20.2, "600 K": 23.6, "1000 K": 24.4}, "isochoric_specific_heat_at_298_K_J_per_g_K": 0.502, "mean_on_site_force_constant_N_per_m": {"Sr": 137, "Mg": 150, "Co": 493, "O": 161}, "rms_displacement_along_one_axis_at_298_K_Å": {"Sr": 0.071, "Mg": 0.074, "Co": 0.056, "O": 0.078}, "rms_displacement_along_one_axis_at_0_K_Å": {"Sr": 0.037, "Mg": 0.05, "Co": 0.033, "O": 0.056}, "rms_displacement_by_axis_at_298_K_Å": {"Sr": {"a": 0.072, "b": 0.071, "c": 0.072}, "Mg": {"a": 0.071, "b": 0.078, "c": 0.076}, "Co": {"a": 0.055, "b": 0.057, "c": 0.055}, "O": {"a": 0.077, "b": 0.079, "c": 0.079}}}, "ground_state": {"method": "r²SCAN+U", "program": "dft", "energy_above_hull_meV_per_atom": 0, "magnetic_order": "ferromagnetic", "kind_of_order_is_decided_in_this_method": false}, "notes_on_the_results": {"notes": ["The zone's boundary is listed only where a wave doubles the cell. The softest mode there has 71% of its kinetic energy on Sr and 16% on O. Sr moves furthest.", "The forces are those of its calculated ferromagnetic order at 0 K.", "Its d or f orbitals are ordered, and how its modes split depends on which of their states the search found.", "The remaining notes are on the crystal's structure and ground state.", "The crystal's relaxation began in space group R-3c with 22 atoms in the primitive cell, and didn't keep that symmetry.", "The magnetic order is undecided, since the lowest states are too close to rank with confidence.", "The gap depends on the order: in r²SCAN+U and on the same k-points, another state, with opposed spins and no net moment, has a gap that is 0.15 eV wider."]}, "run_times": {"this_property": ["r²SCAN+U single point, 161 runs (spin-polarised): from 21 s (22 atoms, 96 k-points) to 3.1 min (44 atoms, 48 k-points) on 16 vCPUs (AMD EPYC), summing to 4.6 h.", "PBEsol+U single point, 4 runs (22 atoms, spin-polarised): from 11 s (24 k-points, light settings) to 20 s (36 k-points) on 4 vCPUs (AMD EPYC), summing to 63 s.", "PBEsol+U search for the lowest filling of the orbitals, 2 runs (22 atoms, 12 k-points, spin-polarised, light settings): 15 s to 3.4 min each on 4 vCPUs (AMD EPYC).", "PBEsol+U relaxation, 2 runs (22 atoms, spin-polarised): 17 s (36 k-points, 6 steps) and 26 s (144 k-points, 2 steps) on 16 vCPUs (AMD EPYC).", "PBEsol+U single point with band energies, 2 runs (22 atoms, 144 k-points, spin-polarised): 24 s (bands at 57 k-points) and 35 s (bands at 91 k-points) on 16 vCPUs (AMD EPYC).", "PBEsol+U DFPT permittivity and Born charges with their ground state (22 atoms, 96 k-points, further k-points of its own for the field's response, spin-polarised): 4.6 min on 16 vCPUs (AMD EPYC).", "phonopy, phonon spectrum and thermal properties from given force constants (22 atoms): 15 s on 4 vCPUs (Intel Xeon).", "phonopy, phonon density of states from given force constants (22 atoms): 4 s on 4 vCPUs (Intel Xeon).", "phonopy, phonon dispersion from given force constants (22 atoms): 2 s on 4 vCPUs (Intel Xeon).", "Together these used 75 vCPU-hours."]}}